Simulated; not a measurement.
{"formula": "Cs2NaTlSb2", "space_group": "Ibam", "property": "refractive index and optical absorption", "method": {"name": "r²SCAN with spin–orbit coupling, by independent particles, with the shift that would give HSE06's gap without the coupling, and without excitons, local fields or phonons", "program": "dft", "known_error": "In our tests it missed 15 measured gaps of compounds of Tl, Pb or Bi by 0.4 eV on average, mostly too low, and eight refractive indices were 4% too high."}, "notes": ["Each transition is smeared by 0.1 eV, which limits how well an onset is placed.", "The remaining notes are on the crystal's structure and ground state.", "The ground state's two gaps alone don't show whether spin–orbit coupling has inverted the bands.", "With spin–orbit coupling a gap in r²SCAN+rVV10 is usually too narrow, unless the bands are inverted, so it needn't be nearer the real one than the gap without."], "caution": "The crystal's structure or ground state is in some doubt; see the notes after the results.", "structure": {"cell": {"a": 7.41, "b": 17.164, "c": 7.42}, "sites": [["Cs", "8j", 0.24, 0.1702, 0], ["Na", "4a", 0, 0, 0.25], ["Tl", "4b", 0.5, 0, 0.25], ["Sb", "8j", 0.2247, 0.4041, 0]], "relaxed_in": "r²SCAN+rVV10", "starting_structure": "a calculated one from the Open Quantum Materials Database"}, "values": {"refractive_index_at_long_wavelengths": 3.08, "electronic_permittivity": 9.49, "refractive_index_at_589_nm": 3.17, "refractive_index_at_589_nm_by_polarisation": {"along a": 2.83, "along b": 3.04, "along c": 3.63}, "birefringence_at_long_wavelengths": 0.374, "birefringence_at_589_nm": 0.801, "abbe_number": null, "onset_of_direct_absorption_at_1_per_μm_eV": 1.02, "onset_above_band_gap_eV": 0.49, "onset_of_direct_absorption_at_10_per_μm_eV": 1.5, "direct_absorption_at_589_nm_per_μm": 30, "efficiency_of_an_ideal_solar_cell_0.5_μm_thick_by_direct_absorption_percent": 11.7}, "ground_state": {"method": "r²SCAN+rVV10", "program": "dft", "energy_above_hull_meV_per_atom": 0, "magnetic_order": "none"}, "notes_on_the_results": {"notes": ["Every transition is moved up by 0.25 eV, which without the coupling would make the least direct gap 0.76 eV, as in HSE06. The coupling narrows r²SCAN's least direct gap by 0.14 eV, to 0.37 eV, which the shift makes 0.63 eV. It narrows r²SCAN's band gap by 0.13 eV, and the same change turns the 0.66 eV in HSE06 into 0.53 eV.", "Direct absorption that is under 1 per μm, but can still matter in a thick piece, begins at the least direct gap of 0.63 eV.", "Some polarisation reaches 1 per μm at 0.99 eV, and at 1.10 eV all of them do, a spread of 0.11 eV. By axis, it is first reached at 0.99 eV along a, 1.10 eV along b and 1.00 eV along c.", "Up to 8 eV, the mean ε₂, smoothed by 0.1 eV, has peaks of 9.0 at 2.0 eV and 10 at 3.4 eV.", "Light of 589 nm lies above the direct gap, so the index there is the real part of a complex one, which we haven't tested and which can change fast with the wavelength. The mean index doesn't rise from 656 nm to 486, where it is 3.68 and 3.05, so it has no Abbe number.", "Sunlight (AM1.5G) offers 65.9 mA/cm² above the band gap of 0.53 eV, of which a film 500 nm thick on a mirror, with no reflection at its front, absorbs 49.0 by direct transitions. With only the radiative loss of a perfect absorber with that gap, a film's efficiency would be 11.7%.", "Without the coupling, by the same functional and shift, absorption would reach 1 per μm at 1.10 eV, which is 0.44 eV above its band gap of 0.66 eV; the spread between polarisations would be 0.08 eV; at 589 nm the absorption would be 35 per μm and the index 3.65; a film's efficiency would be 15.9%.", "The remaining notes are on the crystal's structure and ground state.", "In r²SCAN+rVV10, a gap as narrow as this crystal's is often half the real one, or less."]}, "run_times": {"this_property": ["r²SCAN single point, 2 runs (12 atoms): 16 s (3×3×3 k-mesh) and 28 s (75 k-points) on 4 vCPUs (Intel Xeon).", "r²SCAN single point with band energies (12 atoms, 72 k-points, bands at 55 k-points): 21 s on 16 vCPUs (Intel Xeon).", "r²SCAN single point with band energies (12 atoms, 72 k-points, bands at 8 k-points): 32 s on 4 vCPUs (Intel Xeon).", "HSE06 single point with band energies (12 atoms, 32 k-points, bands at 4 k-points): 86 s on 16 vCPUs (Intel Xeon).", "r²SCAN+SOC single point with band energies (12 atoms, 32 k-points, with a search for the band edges over many further k-points): 27 s on 16 vCPUs (Intel Xeon).", "r²SCAN+SOC ground state and band symmetries (12 atoms, 4×4×4 k-mesh): 2.4 min on 16 vCPUs (Intel Xeon).", "r²SCAN+SOC single point with independent-particle optics (12 atoms, 128 k-points, 1,024-point k-mesh for the optics, 298 bands): 9.8 min on 16 vCPUs (Intel Xeon).", "r²SCAN single point with independent-particle optics (12 atoms, 128 k-points, 1,024-point k-mesh for the optics, 149 bands): 1.7 min on 16 vCPUs (Intel Xeon).", "r²SCAN single point with independent-particle optics (12 atoms, 64 k-points, 149 bands, k·p interpolation between the k-points): 3.0 min on 4 vCPUs (Intel Xeon).", "Together these used 4.6 vCPU-hours."]}}